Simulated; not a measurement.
{"formula": "Ni15Ti4O24", "space_group": "P-3m1", "property": "orbital make-up of the electronic states", "method": {"name": "r²SCAN+U (U = 2.4 eV on Ni and 1.4 eV on Ti), with Löwdin's projections of the states", "program": "our DFT code", "known_error": "In our tests on eleven compounds of Cr to Ni, VASP's U, which acts on other orbitals than our DFT code's, gave the d states 1 to 9 points more of the valence edge, in one made the lowest empty state another band's, and moved the d states' centre up by up to 0.4 eV and the anion's p down by up to 0.6 in the five where those were compared, while another choice of orbitals often changes a share by 10 to 60% of itself."}, "notes": ["Our DFT code projects the states on free atoms' orbitals, made orthogonal by Löwdin's method, and our own script averages over energy, so counts and shares are approximate.", "A shell's centre is the mean energy of the middle 80% of its filled states, over all its element's atoms, and its marks are the means around their 10% and 90% points. Its count includes its share of the bonds, so a formally empty shell has one too.", "What a shell has below the lowest energy that is counted, as in the 2s bands of N, O and F, is left out, so its count can be short.", "Energies are from the valence-band top, and states are counted down to −12 eV. A shell may have gaps between its marks, so its centre is a mean and needn't be a level. Weight in a distant band can pull a mark far out, and the centre too.", "The U lowers the filled states of the shell that it acts on and raises the empty ones, so these figures depend on its size.", "The shares of the highest filled and the lowest empty state are means over any states that are degenerate with them. Those within 0.3 eV can differ, since a flatter band nearby can outweigh that state.", "The rest of the states lies in shells that aren't named, such as most elements' outer s, or in no orbital, as between the atoms. Most metals' empty p shells aren't projected on, so their neighbours' counts and shares take in part of that weight.", "The remaining notes are on the crystal's structure and ground state.", "In our tests on oxides of divalent Mn or Ni, the gap in r²SCAN with a U was mostly too narrow, by up to 1.8 eV.", "r²SCAN+U can choose the wrong magnetic order, or give one to a crystal that really has none."], "values": {"filled_shells": {"Ni 3d": {"electrons_per_atom": 8.2, "centre_eV": -2.69, "lower_mark_eV": -5.4, "upper_mark_eV": -0.9}, "Ti 3d": {"electrons_per_atom": 2.0, "centre_eV": -3.43, "lower_mark_eV": -5.5, "upper_mark_eV": -1.1}, "O 2p": {"electrons_per_atom": 5.1, "centre_eV": -3.23, "lower_mark_eV": -5.6, "upper_mark_eV": -0.8}}, "shares_within_0.3_eV_of_the_valence_band_top_percent": {"O 2p": 69, "Ni 3d": 29, "Ti 3d": 1, "the rest": 1}, "shares_within_0.3_eV_of_the_conduction_band_bottom_percent": {"Ni 3d": 48, "O 2p": 47, "the rest": 4}, "shares_of_the_highest_filled_state_percent": {"O 2p": 72, "Ni 3d": 27, "the rest": 1}, "shares_of_the_lowest_empty_state_percent": {"Ni 3d": 48, "O 2p": 47, "the rest": 5}, "other_spins_edge_below_the_valence_band_top_eV": 0.27, "other_spins_edge_above_the_conduction_band_bottom_eV": 0.02, "top_and_bottom_have_opposite_spins": false}, "structure": {"cell": {"a": 5.904, "c": 14.375}, "sites": [["Ni", "1a", 0, 0, 0], ["Ni", "2d", "1/3", "2/3", 0.3324], ["Ni", "3e", 0.5, 0, 0], ["Ni", "3f", 0.5, 0, 0.5], ["Ni", "6i", 0.1648, 0.8352, 0.1665], ["Ti", "2c", 0, 0, 0.3759], ["Ti", "2d", "1/3", "2/3", 0.7117], ["O", "2c", 0, 0, 0.2483], ["O", "2d", "1/3", "2/3", 0.0831], ["O", "2d", "1/3", "2/3", 0.5832], ["O", "6i", 0.1503, 0.8497, 0.9252], ["O", "6i", 0.1703, 0.8297, 0.4174], ["O", "6i", 0.4965, 0.5035, 0.247]], "relaxed_in": "r²SCAN+U (U = 2.4 eV on Ni and 1.4 eV on Ti)", "starting_structure": "a calculated one from the Materials Project"}, "ground_state": {"method": "r²SCAN+U", "program": "our DFT code", "energy_above_hull_meV_per_atom": 0, "magnetic_order": "ferrimagnetic"}, "run_times": {"this_property": ["Our DFT code, r²SCAN+U single point with density of states (43 atoms, 75 k-points, 484-point k-mesh for the density of states, spin-polarised): 2.5 min on 16 vCPUs (AMD EPYC)."]}}